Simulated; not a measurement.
{"formula": "Na2CrF4", "space_group": "P2_1/c", "property": "magnetic ground state among collinear orders", "method": {"name": "r²SCAN+U (U = 1 eV on Cr)", "program": "dft", "known_error": "On oxides and halides with a U in our tests, it told rightly whether a magnet has a net moment or is an antiferromagnet in 158 of 184, missed measured ordered moments by 0.3 μB on average, and gave an order to 10 of 11 that really have none. Its competing phases and elements may have used one too. Put on one zero, their energies agreed within 0.13 meV per atom in nine of ten, but about one magnetic run in fifty ended in another state."}, "notes": ["The moments are spins alone, and a site's is that within a sphere whose radius is about 0.4 of its atom's shortest bond.", "A label such as F2 counts that element's sites, in the structure's order.", "In our tests on five chlorides and bromides, the gap in r²SCAN with a U was up to 1.5 eV too narrow. We have tested no fluoride, whose gap may be several eV too narrow."], "caution": "Some of these results are doubtful; see the notes after them.", "structure": {"cell": {"a": 3.357, "b": 9.36, "c": 5.641, "beta": 92.77}, "sites": [["Na", "4e", 0.4874, 0.1822, 0.5783], ["Cr", "2a", 0, 0, 0], ["F", "4e", 0.0072, 0.6958, 0.6321], ["F", "4e", 0.4307, 0.0486, 0.2416]], "relaxed_in": "r²SCAN+U (U = 1 eV on Cr)", "starting_structure": "a measured one from the Crystallography Open Database"}, "values": {"magnetic_order": "ferromagnetic", "kind_of_order_is_decided_in_this_method": false, "net_moment_μB_per_formula_unit": 4.0, "magnetisation_T": 0.53, "site_moments_μB": {"Cr": 3.09, "F2": 0.03}, "list_of_orders": [{"order": "parallel spins", "energy_meV_per_magnetic_atom": 0}, {"order": "spins opposed in none of the Cr–Cr pairs at 3.36 Å, half at 5.46 Å and none at 5.64 Å", "energy_meV_per_magnetic_atom": 0.3}, {"order": "spins opposed in none of the Cr–Cr pairs at 3.36 Å, half at 5.46 Å and all at 5.64 Å", "energy_meV_per_magnetic_atom": 0.4}, {"order": "spins opposed in none of the Cr–Cr pairs at 3.36 Å, all at 5.46 Å and none at 5.64 Å", "energy_meV_per_magnetic_atom": 0.6}, {"order": "spins opposed in all of the Cr–Cr pairs at 3.36 Å, none at 5.46 Å and none at 5.64 Å", "energy_meV_per_magnetic_atom": 3.6}]}, "ground_state": {"method": "r²SCAN+U", "program": "dft", "energy_above_hull_meV_per_atom": 68}, "notes_on_the_results": {"notes": ["By their coarse meshes of k-points, the list's energies can be several meV off.", "The lowest calculated mixture of competing phases rests on the fitted energy of Cr, with which that metal's compounds are usually off by 0.1 eV for each of its atoms, and seldom by over 0.3. Alloys and other metal-rich compounds of Cr are left out in r²SCAN+U, and one of them might lower the mixture.", "The magnetic order is undecided, since the lowest states are too close to rank with confidence. One of them has opposed spins and no net moment, and the values are for another.", "This is the lowest state found from ten collinear starts. The list's distances and energies, per Cr, are from rougher runs with fewer k-points, on the structure relaxed from parallel spins. With the full k-points, and relaxed only where that promised a gain, the best other state of short period lies 0.6 meV per Cr higher. An order that turns over less often, as with two layers up and two down, lies closer to parallel spins, at +0.3 meV per Cr with the full k-points, but isn't counted as the best other state. At least one more order whose period is longer than the shortest in its direction lies closer too, and isn't counted either. In the rougher runs, an opposed order at +2.1 meV per Cr has a gap in r²SCAN+U that is 0.07 eV wider than parallel spins'. The list leaves out further states, from +2.1 up.", "The electrons with a U may settle in several states, and this is the lowest that a search found in this cell."]}}